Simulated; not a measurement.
{"formula": "Sn2SiS4", "space_group": "Cm", "property": "relaxed structure and formation energy", "method": {"name": "r²SCAN+rVV10", "program": "dft"}, "notes": ["A learned potential took the relaxation's first steps, and DFT finished it. No distortion of lower symmetry was looked for, except any that an order of spins or orbitals brings, so the crystal may be unstable against one.", "The values with spin–orbit coupling rest on a further run, with no atom moved. All the others leave it out.", "The hull is built from a list of measured and predicted phases of these elements, in the same method. Most of those were relaxed by a learned potential and then loosely by DFT, which in a few left the potential's cell as it was.", "A label such as S1 counts that element's sites, in the structure's order.", "The formation energy is relative to grey Sn, diamond Si and orthorhombic S₈."], "caution": "Some of these results are doubtful; see the notes after them.", "structure": {"cell": {"a": 8.311, "b": 7.556, "c": 5.852, "beta": 111.64}, "sites": [["Sn", "4b", 0, 0.2307, 0], ["Si", "2a", 0.4016, 0, 0.5425], ["S", "2a", 0.2609, 0, 0.7834], ["S", "2a", 0.6582, 0, 0.8257], ["S", "4b", 0.3585, 0.2442, 0.3571]], "relaxed_in": "r²SCAN+rVV10", "before_relaxation": {"source": "a calculated one from the Alexandria database", "space_group": "Cm", "cell": {"a": 8.427, "b": 8.038, "c": 5.906, "beta": 112.97}, "sites": [["Sn", "4b", 0, 0.241, 0], ["Si", "2a", 0.4245, 0, 0.5542], ["S", "2a", 0.2735, 0, 0.7774], ["S", "2a", 0.6777, 0, 0.8596], ["S", "4b", 0.3812, 0.2301, 0.3678]]}}, "values": {"formation_energy_eV_per_atom": -0.519, "energy_above_hull_meV_per_atom": 106, "cohesive_energy_eV_per_atom": 3.96, "band_gap_eV": 1.03, "gap_is_direct": false, "least_direct_gap_eV": 1.77, "density_g_per_cm3": 3.83, "volume_Å3_per_atom": 24.4, "magnetic_order": "none", "formation_energy_with_spin_orbit_eV_per_atom": -0.512, "band_gap_with_spin_orbit_eV": 1.01, "least_direct_gap_with_spin_orbit_eV": 1.76, "dimensions_of_bonding": 3, "is_polar": true, "nearest_neighbours_Å": {"Si–S": 2.1, "Sn–S": 2.76}, "neighbours": {"Sn": "6 S at 2.76 to 3.37 Å, 1 Si at 3.22 Å and 1 Sn at 3.49 Å [1 more S at 3.51 Å]", "Si": "4 S (2 at 2.10, 1 at 2.14 and 1 at 2.17 Å) [SiS₄ tetrahedron, angles 97 to 123°]", "S1": "1 Si at 2.14 Å and 2 Sn at 2.80 Å", "S2": "1 Si at 2.17 Å and 4 Sn (2 at 2.81 and 2 at 3.16 Å)", "S3": "1 Si at 2.10 Å and 2 Sn at 2.76 and 2.94 Å"}, "lowest_mixture_of_other_formulas": [{"formula": "SnSiS3", "space_group": "P2_1/c", "share_of_atoms": 0.714, "formation_energy_eV_per_atom": -0.666, "structure_is_by_analogy": true}, {"formula": "SnS", "space_group": "Pnma", "share_of_atoms": 0.286, "formation_energy_eV_per_atom": -0.522, "structure_is_from": "the Materials Project"}], "energy_above_that_mixture_meV_per_atom": 106}, "measured": ["Measured on SiSn2S4 (monoclinic, P21/c): band gap 2.0 eV.", "Measured on SiSn2S4 (monoclinic, P21/c): density 3.869 g/cm³ (X-ray density)."], "notes_on_the_results": {"notes": ["Through its 6 S, Sn shares faces with 2 Sn, edges with 2 Sn and 1 Si, and corners with 4 Sn (Sn–S–Sn 131 to 140°) and 4 Si. Through its 4 S, Si shares edges with 2 Sn, and corners with 8 Sn.", "Another structure of this formula, one built by analogy with a form of Pb₂SiSe₄, in space group P2_1/c, lies 102 meV per atom below the crystal. That structure has a formation energy of −0.621 eV per atom and 25.2 Å³ per atom, and is listed with 28 atoms in its primitive cell. On its own mesh of k-points, that structure's gap is 2.1 eV in r²SCAN+rVV10.", "No moments survive from a start with parallel spins.", "The band gap is indirect, from the zone-boundary point k = (1, 0, 0) to a point near k = (0.16, 0, 0.27). The least direct gap lies at Γ. Here k is in the reciprocal axes of the conventional cell.", "At its size, the gap in r²SCAN+rVV10 is typically 20 to 40% too narrow, by our tests, and can be under half the real one."], "on_the_method": {"known_error": "On compounds with a large volume per atom in our tests, it missed measured formation enthalpies by 0.06 eV per atom and volumes by 1.7% on average. Its competing phases and elements may have used any of our builds. Put on one zero, their energies agreed within 0.13 meV per atom in nine of ten, but about one magnetic run in fifty ended in another state."}}, "run_times": {"relaxation_and_ground_state": ["The learned potential PET-MAD, first guess at the structure, which DFT may not use (7 atoms): 8 s on 4 vCPUs (AMD EPYC).", "r²SCAN+rVV10 single point, 2 runs (7 atoms): 7 s (36 k-points) and 14 s (48 k-points, spin-polarised) on 4 vCPUs (Intel Xeon).", "r²SCAN+rVV10 relaxation (7 atoms, 48 k-points, 9 steps): 20 s on 4 vCPUs (Intel Xeon).", "r²SCAN+rVV10 relaxation (7 atoms, 245 k-points, 8 steps): 19 s on 16 vCPUs (Intel Xeon).", "r²SCAN+rVV10 single point with band energies, 3 runs (7 atoms, 48 k-points): from 7 s (bands at 20 k-points) to 17 s (bands at 114 k-points) on 4 vCPUs (Intel Xeon), summing to 33 s.", "r²SCAN+rVV10+SOC single point with band energies (7 atoms, 36 k-points, bands at 12 k-points): 6 s on 16 vCPUs (Intel Xeon).", "Together these used 12 vCPU-minutes."]}}